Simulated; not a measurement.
{"material": "In₀.₁₂₅Al₀.₃₁₂₅Ga₀.₅₆₂₅N/GaN on GaN(0001)", "family": "junctions of wurtzite nitrides and oxides", "design": {"substrate": "GaN", "face": "0001", "first": "In0.125Al0.3125Ga0.5625N", "second": "GaN"}, "junction": "In₀.₁₂₅Al₀.₃₁₂₅Ga₀.₅₆₂₅N/GaN on GaN(0001)", "substrate": "GaN", "face": "0001", "method": "VASP. Each layer is strained to the substrate's lattice and relaxed in r²SCAN+rVV10. Its band edges are HSE06's, plus the shift that spin–orbit coupling gives the valence edge in r²SCAN. A superlattice of the two, relaxed in r²SCAN, lines them up. An alloy's conduction edge is the centre of its lowest unfolded valley.", "check_against_measurements": {"summary": "Against ten measured wurtzite junctions, all with GaN or ZnO as one side, changes in the barrier for holes were worse than predicting none. That comes from ScAlN on GaN, which missed a second-hand value (Jin et al., 2020, as quoted by Lonergan et al., 2026) by 0.79 eV. Our DFT code gives the same barrier within 0.01, and the cause is unchecked. Scandium was left out of these rules after that was seen. The other nine missed by 0.07 on average, where their measured barriers average only 0.11 and none is over 0.25, so they miss the bar too. Of four barriers for electrons, two came out at about half the measured value, and one at over twice it. Larger barriers are unchecked, and the gaps weren't scored.", "properties": {"barrier for electrons": {"bar": "missed, with only four measured junctions against the six needed, which were 0.18 eV off on barriers that average 0.33", "least_change_taken_as_resolved": "0.35 eV"}, "barrier for holes": {"bar": "missed, with an error in a change of 0.25 eV, or 0.09 without one junction with scandium, where predicting no change has 0.17 and the bar is half of that", "least_change_taken_as_resolved": "0.35 eV"}}, "failed": {"barrier for holes, counting one junction with scandium, which was then left out of the family": "an error in a change of 0.25 eV, against a bar of 0.09 and 0.17 for predicting no change"}}, "limits": "The atoms are at rest and the interfaces abrupt. Each layer is taken as coherent and uniform, whether or not it could be grown so. This method's gaps are mostly too small, by up to about 0.3 eV in cubic III–V compounds, 0.5 in cubic II–VI ones and 0.9 in ZnO, so it can close a narrow gap that is really open. On this polar face the layers' polarisation gives them fields. The barriers are the steps at the interfaces, without those. An alloy's small cell can split its top valence bands without any strain, which lifts its valence edge. The small cell also mixes the valleys, so the conduction edge can lie 0.3 eV above the cell's lowest level, and is then uncertain by about 0.1. The line-up is the mean over two cuts of the alloy's cell, of which the first is shown.", "definition": "A barrier is the step in energy that a carrier meets in passing from the first layer into the second, as the mean of the superlattice's two interfaces. For electrons it is the second layer's conduction edge less the first's, and for holes the first layer's valence edge less the second's.", "barriers_eV": {"HSE06": {"electrons": -0.007, "holes": -0.008}, "HSE06 with spin–orbit coupling": {"electrons": -0.007, "holes": -0.011}}, "alignment_as_calculated": "of type I, with both carriers in the second layer, though its smaller barrier is near enough to zero for the method's error to change the type", "fields_along_0001_in_the_superlattices_layers_MV_per_cm": [-0.2, -0.4], "first_layer": {"material": "In0.125Al0.3125Ga0.5625N", "cell": "one special quasirandom structure of 32 atoms", "unstrained_a_by_Vegards_law_A": 3.202, "mean_strain_in_plane_percent": -0.62, "strain_along_growth_axis_percent": 0.53, "mean_tensile_stress_in_plane_GPa": -2.6, "mean_bond_lengths_A": {"Al–N": 1.905, "Ga–N": 1.948, "In–N": 2.091}, "band_gap_eV": {"HSE06": 3.239, "HSE06 with spin–orbit coupling": 3.241}, "HSE06_valleys_above_conduction_edge_eV": {"Γ": [0.0], "U": [1.96, 2.01, 2.01], "K": [2.71], "M": [2.97, 2.94, 2.94]}, "r2SCAN_splitting_of_top_two_valence_bands_by_strain_and_the_cells_low_symmetry_eV": 0.109, "structure_before_relaxing": {"cell_A": [[6.364, 0.0, 0.0], [-3.182, 5.511, 0.0], [0.0, 0.0, 10.403]], "symbols": ["In", "N", "Al", "N", "Ga", "N", "Ga", "N", "Al", "N", "Al", "N", "Ga", "N", "Ga", "N", "Ga", "N", "Al", "N", "Ga", "N", "In", "N", "Ga", "N", "Ga", "N", "Ga", "N", "Al", "N"], "positions_A": [[0.0, 1.837, 1.3], [0.0, 1.837, 3.251], [1.591, 0.919, 3.901], [1.591, 0.919, 0.65], [0.0, 1.837, 6.502], [0.0, 1.837, 8.452], [1.591, 0.919, 9.103], [1.591, 0.919, 5.852], [-1.591, 4.593, 1.3], [-1.591, 4.593, 3.251], [0.0, 3.674, 3.901], [0.0, 3.674, 0.65], [-1.591, 4.593, 6.502], [-1.591, 4.593, 8.452], [0.0, 3.674, 9.103], [0.0, 3.674, 5.852], [3.182, 1.837, 1.3], [3.182, 1.837, 3.251], [4.773, 0.919, 3.901], [4.773, 0.919, 0.65], [3.182, 1.837, 6.502], [3.182, 1.837, 8.452], [4.773, 0.919, 9.103], [4.773, 0.919, 5.852], [1.591, 4.593, 1.3], [1.591, 4.593, 3.251], [3.182, 3.674, 3.901], [3.182, 3.674, 0.65], [1.591, 4.593, 6.502], [1.591, 4.593, 8.452], [3.182, 3.674, 9.103], [3.182, 3.674, 5.852]]}, "structure_after_relaxing": {"cell_A": [[6.364, 0.0, 0.0], [-3.182, 5.511, 0.0], [0.0, 0.0, 10.419]], "symbols": ["In", "N", "Al", "N", "Ga", "N", "Ga", "N", "Al", "N", "Al", "N", "Ga", "N", "Ga", "N", "Ga", "N", "Al", "N", "Ga", "N", "In", "N", "Ga", "N", "Ga", "N", "Ga", "N", "Al", "N"], "positions_A": [[0.035, 1.857, 1.382], [-0.002, 1.836, 3.503], [1.597, 0.897, 3.934], [1.687, 0.83, 0.61], [0.014, 1.845, 6.441], [0.102, 1.896, 8.391], [1.608, 0.919, 9.078], [1.601, 0.895, 5.817], [-1.582, 4.598, 1.282], [-1.555, 4.614, 3.216], [-0.016, 3.691, 3.934], [-0.029, 3.801, 0.61], [-1.598, 4.589, 6.509], [-1.634, 4.568, 8.469], [0.009, 3.689, 9.078], [-0.016, 3.695, 5.817], [3.165, 1.84, 1.346], [3.168, 1.797, 3.317], [4.754, 0.908, 3.942], [4.687, 0.869, 0.777], [3.164, 1.849, 6.473], [3.091, 1.943, 8.41], [4.767, 0.915, 9.099], [4.759, 0.91, 5.844], [1.585, 4.576, 1.346], [1.549, 4.6, 3.317], [3.191, 3.68, 3.888], [3.214, 3.693, 0.636], [1.592, 4.571, 6.473], [1.637, 4.461, 8.41], [3.175, 3.67, 9.108], [3.192, 3.68, 5.827]]}}, "second_layer": {"material": "GaN", "cell": "four atoms", "unstrained_a_by_Vegards_law_A": 3.182, "mean_strain_in_plane_percent": 0.0, "strain_along_growth_axis_percent": -0.0, "mean_tensile_stress_in_plane_GPa": 0.0, "mean_bond_lengths_A": {"Ga–N": 1.947}, "band_gap_eV": {"HSE06": 3.224, "HSE06 with spin–orbit coupling": 3.223}, "HSE06_valleys_above_conduction_edge_eV": {"Γ": [-0.0], "U": [2.18, 2.18, 2.18], "K": [3.11], "M": [3.15, 3.15, 3.15]}, "r2SCAN_splitting_of_top_two_valence_bands_eV": 0.004, "structure_before_relaxing": {"cell_A": [[3.182, 0.0, 0.0], [-1.591, 2.756, 0.0], [0.0, 0.0, 5.181]], "symbols": ["Ga", "N", "Ga", "N"], "positions_A": [[0.0, 1.837, 1.295], [0.0, 1.837, 3.238], [1.591, 0.919, 3.886], [1.591, 0.919, 0.648]]}, "structure_after_relaxing": {"cell_A": [[3.182, 0.0, 0.0], [-1.591, 2.756, 0.0], [0.0, 0.0, 5.181]], "symbols": ["Ga", "N", "Ga", "N"], "positions_A": [[0.0, 1.837, 1.291], [0.0, 1.837, 3.243], [1.591, 0.919, 3.881], [1.591, 0.919, 0.652]]}}, "superlattice_before_relaxing": {"cell_A": [[6.364, 0.0, 0.0], [-3.182, 5.511, 0.0], [0.0, 0.0, 31.171]], "symbols": ["In", "N", "Al", "N", "Ga", "N", "Ga", "N", "Al", "N", "Al", "N", "Ga", "N", "Ga", "N", "Ga", "N", "Al", "N", "Ga", "N", "In", "N", "Ga", "N", "Ga", "N", "Ga", "N", "Al", "N", "In", "N", "Al", "N", "Al", "N", "Al", "N", "Ga", "N", "Al", "N", "Ga", "N", "Ga", "N", "Ga", "N", "Ga", "N", "Ga", "N", "Ga", "N", "Ga", "N", "Ga", "N", "Ga", "N", "Ga", "N", "Ga", "N", "Ga", "N", "Ga", "N", "Ga", "N", "Ga", "N", "Ga", "N", "Ga", "N", "Ga", "N", "Ga", "N", "Ga", "N", "Ga", "N", "Ga", "N", "Ga", "N", "Ga", "N", "Ga", "N", "Ga", "N"], "positions_A": [[0.035, 1.857, 1.382], [-0.002, 1.836, 3.503], [1.597, 0.897, 3.934], [1.687, 0.83, 0.61], [0.014, 1.845, 6.441], [0.102, 1.896, 8.391], [1.608, 0.919, 9.078], [1.601, 0.895, 5.817], [-1.582, 4.598, 1.282], [-1.555, 4.614, 3.216], [-0.016, 3.691, 3.934], [-0.029, 3.801, 0.61], [-1.598, 4.589, 6.509], [-1.634, 4.568, 8.469], [0.009, 3.689, 9.078], [-0.016, 3.695, 5.817], [3.165, 1.84, 1.346], [3.168, 1.797, 3.317], [4.754, 0.908, 3.942], [4.687, 0.869, 0.777], [3.164, 1.849, 6.473], [3.091, 1.943, 8.41], [4.767, 0.915, 9.099], [4.759, 0.91, 5.844], [1.585, 4.576, 1.346], [1.549, 4.6, 3.317], [3.191, 3.68, 3.888], [3.214, 3.693, 0.636], [1.592, 4.571, 6.473], [1.637, 4.461, 8.41], [3.175, 3.67, 9.108], [3.192, 3.68, 5.827], [0.035, 1.857, 11.801], [-0.002, 1.836, 13.922], [1.597, 0.897, 14.353], [1.687, 0.83, 11.029], [-1.582, 4.598, 11.701], [-1.555, 4.614, 13.635], [-0.016, 3.691, 14.353], [-0.029, 3.801, 11.029], [3.165, 1.84, 11.765], [3.168, 1.797, 13.736], [4.754, 0.908, 14.361], [4.687, 0.869, 11.195], [1.585, 4.576, 11.765], [1.549, 4.6, 13.736], [3.191, 3.68, 14.307], [3.214, 3.693, 11.055], [0.0, 1.837, 16.919], [-0.0, 1.837, 18.871], [1.591, 0.919, 19.51], [1.591, 0.919, 16.281], [0.0, 1.837, 22.1], [-0.0, 1.837, 24.052], [1.591, 0.919, 24.69], [1.591, 0.919, 21.462], [0.0, 1.837, 27.281], [-0.0, 1.837, 29.233], [1.591, 0.919, 29.871], [1.591, 0.919, 26.642], [-1.591, 4.593, 16.919], [-1.591, 4.593, 18.871], [-0.0, 3.674, 19.51], [0.0, 3.674, 16.281], [-1.591, 4.593, 22.1], [-1.591, 4.593, 24.052], [-0.0, 3.674, 24.69], [0.0, 3.674, 21.462], [-1.591, 4.593, 27.281], [-1.591, 4.593, 29.233], [-0.0, 3.674, 29.871], [0.0, 3.674, 26.642], [3.182, 1.837, 16.919], [3.182, 1.837, 18.871], [4.773, 0.919, 19.51], [4.773, 0.919, 16.281], [3.182, 1.837, 22.1], [3.182, 1.837, 24.052], [4.773, 0.919, 24.69], [4.773, 0.919, 21.462], [3.182, 1.837, 27.281], [3.182, 1.837, 29.233], [4.773, 0.919, 29.871], [4.773, 0.919, 26.642], [1.591, 4.593, 16.919], [1.591, 4.593, 18.871], [3.182, 3.674, 19.51], [3.182, 3.674, 16.281], [1.591, 4.593, 22.1], [1.591, 4.593, 24.052], [3.182, 3.674, 24.69], [3.182, 3.674, 21.462], [1.591, 4.593, 27.281], [1.591, 4.593, 29.233], [3.182, 3.674, 29.871], [3.182, 3.674, 26.642]]}, "superlattice_after_relaxing": {"cell_A": [[6.364, 0.0, 0.0], [-3.182, 5.511, 0.0], [0.0, 0.0, 31.171]], "symbols": ["In", "N", "Al", "N", "Ga", "N", "Ga", "N", "Al", "N", "Al", "N", "Ga", "N", "Ga", "N", "Ga", "N", "Al", "N", "Ga", "N", "In", "N", "Ga", "N", "Ga", "N", "Ga", "N", "Al", "N", "In", "N", "Al", "N", "Al", "N", "Al", "N", "Ga", "N", "Al", "N", "Ga", "N", "Ga", "N", "Ga", "N", "Ga", "N", "Ga", "N", "Ga", "N", "Ga", "N", "Ga", "N", "Ga", "N", "Ga", "N", "Ga", "N", "Ga", "N", "Ga", "N", "Ga", "N", "Ga", "N", "Ga", "N", "Ga", "N", "Ga", "N", "Ga", "N", "Ga", "N", "Ga", "N", "Ga", "N", "Ga", "N", "Ga", "N", "Ga", "N", "Ga", "N"], "positions_A": [[0.004, 1.839, 1.359], [0.002, 1.838, 3.491], [1.607, 0.904, 3.929], [1.684, 0.827, 0.648], [0.023, 1.85, 6.448], [0.105, 1.897, 8.401], [1.611, 0.919, 9.085], [1.608, 0.903, 5.817], [-1.573, 4.603, 1.324], [-1.545, 4.619, 3.24], [-0.004, 3.695, 3.929], [-0.033, 3.801, 0.648], [-1.591, 4.593, 6.503], [-1.631, 4.57, 8.468], [0.01, 3.691, 9.085], [-0.005, 3.696, 5.817], [3.185, 1.824, 1.334], [3.189, 1.792, 3.311], [4.767, 0.915, 3.959], [4.681, 0.865, 0.622], [3.17, 1.853, 6.48], [3.094, 1.945, 8.419], [4.769, 0.916, 9.107], [4.768, 0.915, 5.858], [1.581, 4.602, 1.334], [1.556, 4.621, 3.311], [3.196, 3.682, 3.881], [3.221, 3.697, 0.723], [1.599, 4.574, 6.48], [1.64, 4.463, 8.419], [3.179, 3.673, 9.112], [3.196, 3.682, 5.825], [0.036, 1.858, 11.805], [-0.004, 1.835, 13.925], [1.592, 0.899, 14.365], [1.688, 0.828, 11.039], [-1.582, 4.598, 11.716], [-1.559, 4.611, 13.655], [-0.016, 3.685, 14.365], [-0.03, 3.803, 11.039], [3.164, 1.842, 11.773], [3.162, 1.797, 13.745], [4.751, 0.906, 14.356], [4.687, 0.869, 11.207], [1.587, 4.575, 11.773], [1.547, 4.596, 13.745], [3.184, 3.675, 14.333], [3.217, 3.694, 11.061], [-0.011, 1.831, 16.877], [-0.007, 1.833, 18.843], [1.582, 0.919, 19.499], [1.592, 0.9, 16.251], [-0.004, 1.835, 22.095], [-0.002, 1.836, 24.049], [1.59, 0.919, 24.689], [1.586, 0.918, 21.453], [0.004, 1.839, 27.297], [0.005, 1.84, 29.265], [1.61, 0.909, 29.876], [1.591, 0.921, 26.646], [-1.596, 4.59, 16.927], [-1.597, 4.59, 18.873], [-0.005, 3.666, 19.499], [-0.016, 3.684, 16.251], [-1.594, 4.591, 22.091], [-1.59, 4.593, 24.047], [-0.001, 3.673, 24.689], [-0.003, 3.67, 21.453], [-1.594, 4.591, 27.278], [-1.596, 4.59, 29.226], [0.001, 3.696, 29.876], [0.002, 3.673, 26.646], [3.173, 1.827, 16.91], [3.175, 1.833, 18.861], [4.769, 0.916, 19.495], [4.752, 0.907, 16.245], [3.179, 1.834, 22.092], [3.182, 1.835, 24.048], [4.773, 0.919, 24.692], [4.77, 0.917, 21.45], [3.182, 1.845, 27.281], [3.183, 1.851, 29.235], [4.761, 0.912, 29.862], [4.776, 0.92, 26.651], [1.577, 4.59, 16.91], [1.584, 4.589, 18.861], [3.174, 3.67, 19.502], [3.178, 3.672, 16.284], [1.586, 4.592, 22.092], [1.589, 4.594, 24.048], [3.181, 3.674, 24.681], [3.177, 3.672, 21.456], [1.598, 4.589, 27.281], [1.603, 4.587, 29.235], [3.189, 3.678, 29.91], [3.184, 3.675, 26.632]]}, "run_times": ["r²SCAN+rVV10 relaxation of a strained layer in VASP, 2 runs (4 to 32 atoms): 84 to 1,636 s each on 16 vCPUs (AMD EPYC, Intel Xeon).", "r²SCAN and HSE06 levels of a strained layer in VASP, 2 runs (4 to 32 atoms): 319 to 2,612 s each on 16 vCPUs (AMD EPYC).", "r²SCAN levels of a strained layer, without and with spin–orbit coupling, in VASP, 2 runs (4 to 32 atoms): 88 to 1,099 s each on 16 vCPUs (AMD EPYC).", "r²SCAN relaxation of the superlattice in VASP, 2 runs (96 atoms): 1,588 to 1,846 s each on 60 vCPUs (AMD EPYC, Intel Xeon)."]}